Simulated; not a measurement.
{"formula": "TaOs3Be8", "space_group": "P3m1", "property": "relaxed structure and formation energy", "method": {"name": "r²SCAN", "program": "dft", "known_error": "On alloys and other crystals with few anions or none in our tests, it missed measured formation enthalpies by 0.05 eV per atom and volumes by 1.5% on average. Its competing phases and elements may have used any of our builds. Put on one zero, their energies agreed within 0.13 meV per atom in nine of ten, but about one magnetic run in fifty ended in another state."}, "notes": ["A learned potential took the relaxation's first steps, and DFT finished it. No distortion of lower symmetry was looked for, except any that an order of spins or orbitals brings, so the crystal may be unstable against one.", "The values with spin–orbit coupling rest on a further run, with no atom moved. All the others leave it out.", "The hull is built from a list of measured and predicted phases of these elements, in the same method. Most of those were relaxed by a learned potential and then loosely by DFT, which in a few left the potential's cell as it was.", "In our tests the cohesive energies of 22 transition metals missed by 0.4 eV per atom on average, and a compound carries its elements' errors in proportion.", "The states at the Fermi level are averaged over about 0.1 eV.", "A label such as Os1 counts that element's sites, in the structure's order.", "The formation energy is relative to bcc Ta, hcp Os and hcp Be.", "Our list of phases has no other structure of this formula, so none was compared."], "structure": {"cell": {"a": 4.382, "c": 7.175}, "sites": [["Ta", "1a", 0, 0, 0], ["Os", "1a", 0, 0, 0.3689], ["Os", "1b", "1/3", "2/3", 0.4973], ["Os", "1b", "1/3", "2/3", 0.8839], ["Be", "1c", "2/3", "1/3", 0.4403], ["Be", "1c", "2/3", "1/3", 0.9323], ["Be", "3d", 0.4962, 0.5038, 0.1988], ["Be", "3d", 0.8348, 0.1652, 0.6783]], "relaxed_in": "r²SCAN", "before_relaxation": {"source": "a calculated one from the Alexandria database", "space_group": "P3m1", "cell": {"a": 4.401, "c": 7.206}, "sites": [["Ta", "1a", 0, 0, 0], ["Os", "1a", 0, 0, 0.3678], ["Os", "1b", "1/3", "2/3", 0.499], ["Os", "1b", "1/3", "2/3", 0.8818], ["Be", "1c", "2/3", "1/3", 0.44], ["Be", "1c", "2/3", "1/3", 0.9318], ["Be", "3d", 0.4967, 0.5033, 0.1982], ["Be", "3d", 0.8345, 0.1655, 0.6777]]}}, "values": {"formation_energy_eV_per_atom": -0.398, "energy_above_hull_meV_per_atom": 0, "cohesive_energy_eV_per_atom": 5.62, "band_gap_eV": 0.0, "states_at_fermi_level_per_eV_per_atom": 0.22, "unenhanced_sommerfeld_coefficient_mJ_per_K2_per_mol_of_atoms": 0.52, "density_g_per_cm3": 11.46, "volume_Å3_per_atom": 9.94, "magnetic_order": "none", "formation_energy_with_spin_orbit_eV_per_atom": -0.399, "band_gap_with_spin_orbit_eV": 0.0, "states_at_fermi_level_with_spin_orbit_per_eV_per_atom": 0.22, "dimensions_of_bonding": 3, "is_polar": true, "nearest_neighbours_Å": {"Be–Be": 2.13, "Os–Be": 2.47, "Ta–Be": 2.58}, "neighbours": {"Ta": "12 Be (3 at 2.58, 6 at 2.61 and 3 at 2.63 Å) and 4 Os (1 at 2.65 and 3 at 2.66 Å)", "Os1": "12 Be (6 at 2.51, 3 at 2.55 and 3 at 2.58 Å), 1 Ta at 2.65 Å and 3 Os at 2.69 Å", "Os2": "12 Be (3 at 2.47, 6 at 2.55 and 3 at 2.56 Å) and 4 Os (3 at 2.69 and 1 at 2.77 Å)", "Os3": "12 Be (3 at 2.55, 3 at 2.58 and 6 at 2.64 Å), 3 Ta at 2.66 Å and 1 Os at 2.77 Å", "Be1": "6 Be (3 at 2.13 and 3 at 2.16 Å) and 6 Os (3 at 2.56 and 3 at 2.58 Å) [icosahedron]", "Be2": "6 Be (3 at 2.22 and 3 at 2.31 Å), 3 Os at 2.55 Å and 3 Ta at 2.58 Å [icosahedron]", "Be3": "6 Be at 2.14 to 2.31 Å, 4 Os (1 at 2.47, 2 at 2.51 and 1 at 2.58 Å) and 2 Ta at 2.61 Å [icosahedron]", "Be4": "6 Be at 2.13 to 2.22 Å, 5 Os (3 at 2.55 and 2 at 2.64 Å) and 1 Ta at 2.63 Å [icosahedron]"}, "lowest_mixture_of_other_formulas": [{"formula": "TaOsBe4", "space_group": "F-43m", "share_of_atoms": 0.5, "formation_energy_eV_per_atom": -0.468, "structure_is_from": "Alexandria"}, {"formula": "Os2Be3", "space_group": "P4/mbm", "share_of_atoms": 0.278, "formation_energy_eV_per_atom": -0.323, "structure_is_from": "Alexandria"}, {"formula": "OsBe3", "space_group": "Pmmn", "share_of_atoms": 0.222, "formation_energy_eV_per_atom": -0.333, "structure_is_from": "our own calculations"}], "energy_above_that_mixture_meV_per_atom": 0}, "notes_on_the_results": {"notes": ["The relaxed crystal is itself among the listed phases, one from Alexandria.", "No lower state came from starting with parallel or opposed spins."]}, "run_times": {"relaxation_and_ground_state": ["The learned potential PET-MAD, first guess at the structure, which DFT may not use (12 atoms): 13 s on 4 vCPUs (Intel Xeon).", "r²SCAN single point, 9 runs (12 atoms): from 11 s (320 k-points, light settings) to 36 s (847 k-points) on 4 vCPUs (Intel Xeon), summing to 2.7 min.", "r²SCAN single point, 4 runs (24 atoms, spin-polarised, light settings): from 10 s (192 k-points) to 44 s (256 k-points) on 16 vCPUs (Intel Xeon), summing to 1.9 min.", "r²SCAN relaxation (12 atoms, 450 k-points, 6 steps): 18 s on 16 vCPUs (Intel Xeon).", "r²SCAN single point with band energies (12 atoms, 450 k-points, bands at 237 k-points): 18 s on 16 vCPUs (Intel Xeon).", "r²SCAN single point with density of states (12 atoms, 196 k-points, 1,568-point k-mesh for the density of states): 10 s on 16 vCPUs (Intel Xeon).", "r²SCAN+SOC single point with density of states (12 atoms, 196 k-points, 1,568-point k-mesh for the density of states): 31 s on 16 vCPUs (Intel Xeon).", "Together these used 62 vCPU-minutes."]}}